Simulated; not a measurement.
{"formula": "RbCoPu2S4", "space_group": "Cmcm", "property": "magnetic ground state among collinear orders", "method": {"name": "r²SCAN", "program": "dft", "known_error": "On compounds of Ce, Yb and the actinides in our tests, it told rightly whether a magnet has a net moment or is an antiferromagnet in 29 of 41, and gave moments to 30 of 43 that have no magnetic order."}, "notes": ["The moments are spins alone, and a site's is that within a sphere whose radius is about 0.4 of its atom's shortest bond.", "A label such as S1 counts that element's sites, in the structure's order.", "The values with spin–orbit coupling rest on a further run, with no atom moved and the spins started along c. All the others leave it out. A small change in an actinide's spin doesn't show that the coupling matters little.", "A partly filled 5f shell has several states in r²SCAN, and a calculation can end in one that is up to 0.1 eV per atom above the lowest, with another gap and another ranking of the magnetic orders. In our tests, r²SCAN's volumes for metals with moments on plutonium ran from 6% too small to 10% too large.", "The moments on plutonium are the spins alone, without the orbital moment, which opposes the spin and is usually as large or larger. The real moments on plutonium, and their order, may be quite different, and in many such metals they vanish. With five 5f electrons plutonium's real moment is about 1 μB at most, and with six it is zero, so a larger spin here doesn't mean a larger real moment.", "The fillings of the 5f orbitals in these states weren't compared, so some of the difference between them may not be a coupling of the spins.", "Plain r²SCAN's moments in the antiferromagnetic metals that we tested were about right where the measured ones are large, but 1 to 2 μB too high where those are about 2 μB or less. Plain r²SCAN also gives moments, small or large, to many metals that have no magnetic order.", "DFT can miss strong correlation in the 5f bands of plutonium, so the real states at the Fermi level may be quite different.", "Without a U, r²SCAN can turn an insulating sulfide or selenide with moments into a metal, as r²SCAN did GaV₄S₈ in our tests, though most such metals had no gap in HSE06 either.", "r²SCAN puts the magnetic metals Cr, Fe and Co too low in energy beside many of their compounds, so this crystal's energy above the hull may be too high."], "caution": "Some of these results are doubtful; see the notes after them.", "values": {"magnetic_order": "antiferromagnetic", "kind_of_order_is_decided_in_this_method": true, "net_moment_μB_per_formula_unit": 0.0, "site_moments_μB": {"Co": [1.92, -1.92], "Pu": [4.76, -4.76], "S1": [0.08, -0.08], "S2": [0.09, -0.09], "S3": [0.04, -0.04]}, "with_spin_orbit": {"sizes_of_spin_moments_μB": {"Co": 1.9, "Pu": 4.58}}, "without_it_on_the_same_k_points": {"sizes_of_spin_moments_μB": {"Co": 1.92, "Pu": 4.76}}, "list_of_orders": [{"order": "the ground state's order (spins opposed in all of the Co–Pu pairs at 3.35 Å, none of the Pu–Pu pairs at 4.07 Å, all at 4.16 Å, none of the Co–Pu pairs at 5.16 Å, none of the Pu–Pu pairs at 5.29 Å and none at 5.76 Å)", "energy_meV_per_magnetic_atom": -55}, {"order": "spins opposed in all of the Co–Pu pairs at 3.35 Å, 1/3 of the Pu–Pu pairs at 4.07 Å, all at 4.16 Å, none of the Co–Pu pairs at 5.16 Å, none of the Pu–Pu pairs at 5.29 Å and all at 5.76 Å", "energy_meV_per_magnetic_atom": -50}, {"order": "Co opposed to Pu (spins opposed in all of the Co–Pu pairs at 3.35 Å, none of the Pu–Pu pairs at 4.07 Å, none at 4.16 Å, all of the Co–Pu pairs at 5.16 Å, none of the Pu–Pu pairs at 5.29 Å and none at 5.76 Å)", "energy_meV_per_magnetic_atom": -48}, {"order": "parallel spins", "energy_meV_per_magnetic_atom": 0}]}, "structure": {"cell": {"a": 4.041, "b": 14.138, "c": 13.696}, "sites": [["Rb", "4c", 0, 0.1087, 0.25], ["Co", "4c", 0, 0.8435, 0.25], ["Pu", "8f", 0, 0.3664, 0.0566], ["S", "4a", 0, 0, 0], ["S", "4c", 0, 0.4243, 0.25], ["S", "8f", 0, 0.2558, 0.6137]], "relaxed_in": "r²SCAN", "starting_structure": "a calculated one from the Alexandria database"}, "ground_state": {"method": "r²SCAN", "program": "dft", "energy_above_hull_meV_per_atom": 13}, "notes_on_the_results": {"notes": ["By their coarse meshes of k-points, the list's energies can be several meV off.", "Spins are opposed in all of the Co–Pu pairs at 3.35 Å and in none of the Co–Co pairs at 4.04 Å. The spins form alternating (100) layers, 2.0 Å apart. The pairs that S bridges at over 140° are Co–S–Pu at 5.14 Å (177°), all parallel; and Pu–S–Pu at 5.30 Å (146°) and 5.75 Å (180°), all parallel.", "This is the lowest state found from 26 collinear starts. The list's distances and energies, per Co or Pu atom, are from rougher runs with fewer k-points, on the structure relaxed from parallel spins. With the two compared states relaxed and with the full k-points, this state lies 57 meV per Co or Pu atom below parallel spins. The list leaves out further states, from −43 up."]}}